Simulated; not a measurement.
{"film": "amorphous Ga–Zn oxide (Ga:Zn = 1:5)", "defect": "one added H", "method": "Plane-wave PAW DFT in VASP 6.6.1, with the potentials In_d, Ga_d_GW, Zn, O and H, at 450 eV, in a periodic amorphous cell of about 72 metal atoms, made self-consistent at the one k-point (¼, ¼, ¼). Each run begins with a rough one in PBEsol, which in a charged cell gives a BRMIX warning, as it starts from neutral atoms. Every run is a single point at a structure that r²SCAN relaxed in our DFT code, in a cell that a learned potential had quenched. A defect's structure is a minimum from a search about one site. It needn't be the lowest there, nor its charge the stable one. The cell has one defect for about 100 O, and a uniform background cancels any charge. Its O are matched to the perfect film's by the least movement, which also names any vacant site, and a distance from the defect is from the nearest of that site and its H. r²SCAN and LAK are meta-GGAs, and HSE06 is a screened hybrid. A shift is a core electron's binding energy, as XPS sees it, less its element's mean in the perfect cell. An initial-state shift has no hole, and is that of the depth of r²SCAN's 1s level, for the metals too. A shift with the hole comes from the cost in total energy of taking an electron from one atom's O 1s, In 3d, Ga 2p or Zn 2p shell and out of the cell, while the valence electrons relax, without spin, and the atoms and the other core electrons are held. That cost less the 1s level's depth is set against its mean over eight O, or two atoms of that metal, drawn at random from the perfect cell, and the difference is added to the initial-state shift. A defect's cell is aligned with the perfect one on the levels of the half of the atoms that lie furthest from the defect. The atoms described are any hydroxyl's O, the nearest metal to any H on metal and, where electrons are trapped, the nearby metal or pair of metals whose spheres gain most s electrons in r²SCAN. Beside an H, those must also match the metals that hold the electrons in our DFT code. If that leaves no O or no metal, the most changed one is added, which is that within 4 Å whose 1s level the defect moves most, up or down. In, Ga and Zn count as bonded to O within 2.65, 2.35 and 2.5 Å, and to H within 2.45, 2.2 and 2.25, and H to O within 1.3.", "film's_making": "The film is modelled by 7 cubic, periodic and stoichiometric cells of 150 atoms, with no surface and no hydrogen of their own. A learned potential cooled each from a melt, at 30 K/ps from 1,900 to 700 K, at no pressure. Most compositions were cooled more slowly, but those like this one then tend to crystallise. 1 more of this film's cells was dropped for beginning to crystallise. r²SCAN relaxed the cells to zero pressure, though a cube keeps a shear stress of about 1 GPa, and aged them: it put a vacancy (neutral, and +2) or a proton at each O, or a hydride beside each metal atom, relaxed, undid that and relaxed again, and kept any form that was over 0.04 eV lower with no O–O or metal–metal bond. A wider search can still find lower ones. A sputtered or ALD film isn't made so, and its structure may differ.", "known_errors": "An initial-state shift can have the wrong sign beside a defect: in our first 450 or so defects, r²SCAN's hole added 0.4 to 1.0 eV at a hydroxyl, and took 0.3 to 1.0 eV from a metal with trapped electrons, 0.2 ± 0.1 from a hydride's metal and 0.1 ± 0.2 from an O beside a vacancy. Beside a charged defect that was alone, with no free carriers, the shifts would be roughly 0.2 eV higher for each positive charge and lower for each negative one, which can be 100% of them, and that isn't added. The few drawn atoms leave the zero of the shifts with a hole unsure by about 0.04 eV, or 8% of a shift of 0.5 eV. In five defects' cells, a cutoff of 600 eV or four k-points moved r²SCAN's shifts by at most 0.01 eV, or 2% of their mean size. Between gases, such shifts were within about 5% of those of PySCF with all electrons, though each metal had only two or three gases. No larger cell was tried, and no second code has repeated a film.", "lab_check": "Against hydroxyls' measured O 1s shifts in eight crystalline hydroxides and oxyhydroxides, r²SCAN's were 14% (0.16 eV) off on average, mostly too small, which passes our bar of 25%. LAK's and HSE06's were 12% off. In amorphous InGaZnO₄, ZnGa₂O₄ and ZnAl₂O₄, seven separations of O 1s from a metal's line, less the same in that metal's own oxide, were 92% (0.23 eV) off in r²SCAN, which misses that bar, though the sources themselves scatter by 0.1 to 0.3 eV. The shifts of metal–metal bonds in GaSe and InSe had the right sign and were 33% too small, but are too few for a test. No shift at a vacancy or a hydride was checked.", "series": "XPS shifts: added H atoms in amorphous Ga–Zn oxide (Ga:Zn = 1:5)", "cell": {"name": "cell 3, site 90", "atoms_with_no_defect": "Ga12 Zn60 O78", "side_Å": 12.41, "film's_density_g/cm³": 5.27}, "charge": "−1", "hydrogen_is": "a hydroxyl", "atoms_within_4_Å_of_the_defect_or_described_below,_by_their_numbers_in_this_cell,_xyz_in_Å": "H 150: 0.00 0.00 0.00; O 118: -0.71 0.66 0.07; O 90: 1.41 -1.24 -0.97; O 110: 1.59 0.37 1.35; Zn 38: 2.07 0.70 -0.61; Zn 16: -0.33 1.10 2.05; Zn 22: -0.42 -1.60 -1.74; Zn 14: -2.27 -0.51 -0.70; Zn 55: -0.72 1.45 -1.84; Zn 58: 2.12 -1.51 1.10; O 79: 1.20 1.58 -2.16; O 101: -2.17 1.99 1.84; O 149: -0.91 -0.12 3.57; O 126: -3.49 -0.88 0.83; O 142: 1.10 -3.24 1.52; Zn 67: -2.64 2.66 0.02; O 104: -3.42 1.16 -1.04; Ga 8: 2.53 1.89 2.04; O 121: -1.38 3.24 -1.40; O 128: -0.23 -3.53 -1.56; Zn 45: 2.69 -1.39 -2.40; O 108: 3.16 2.24 0.23; O 138: 0.92 2.35 3.02", "about_this_form": ["In r²SCAN this form's highest filled level lies over the conduction edge or within 0.3 eV of it, so in a larger cell the band may take its electrons.", "Its H is bonded as at charge +1, and metals nearby trap the two further electrons. Except in Ga-rich films with no In, such forms nearly always lie over their site's form at +1 in HSE06, even with the Fermi level at the conduction edge.", "The film doesn't go back once this defect is undone, so its changes include a lasting rearrangement."], "atoms": [{"line": "O 1s of atom 118", "is": "a hydroxyl's O", "neighbours_(and_how_many_O_each_metal_has)": "Zn at 2.06 Å (5 O), Zn at 2.07 Å (4 O), Zn at 2.10 Å (3 O); H at 0.970 Å", "from_the_defect_Å": 0.97, "in_the_perfect_film": "Zn at 1.80 Å (3 O), Zn at 1.93 Å (4 O), Zn at 1.93 Å (4 O), Zn at 2.25 Å (5 O)", "moved_from_there_Å": 1.15, "initial-state_shift_in_r²SCAN_eV": 0.33, "of_which_the_change_from_the_perfect_film_eV": 0.17, "shift_with_the_hole_eV": {"r²SCAN": 0.64, "LAK": 0.74, "HSE06": 0.59}}, {"line": "Zn 2p of atom 22", "is": "a metal with a share of the trapped electrons", "neighbours": "O at 1.94, 2.02 and 2.06 Å; nearest metal Zn at 2.38 Å", "from_the_defect_Å": 2.4, "in_the_perfect_film": "O at 1.91, 1.93, 1.96 and 2.00 Å; nearest metal Zn at 2.91 Å", "moved_from_there_Å": 0.52, "s_electrons_gained_in_r²SCAN": 0.07, "initial-state_shift_in_r²SCAN_eV": 0.23, "of_which_the_change_from_the_perfect_film_eV": 0.44, "shift_with_the_hole_eV": {"r²SCAN": -0.58, "LAK": -0.6, "HSE06": -0.68}}], "other_atoms_within_4_Å": {"columns": "the atom (and its neighbours), its distance from the defect in Å, its initial-state shift in r²SCAN, and the change in that from the perfect film, in eV", "rows": ["O 90 (Zn4) 2.11 -0.47 -0.05", "O 110 (GaZn3) 2.11 -0.60 -0.55", "Zn 38 (5 O) 2.27 -0.44 -0.25", "Zn 16 (5 O, was 4 O) 2.35 -0.34 -0.60", "Zn 14 (3 O) 2.42 0.60 -0.46", "Zn 55 (4 O) 2.45 0.05 0.14", "Zn 58 (5 O) 2.82 -0.21 -0.09", "O 79 (GaZn3) 2.93 -0.07 -0.29", "O 101 (Zn4) 3.47 0.00 -0.38", "O 149 (Zn4) 3.68 0.29 -0.14", "O 126 (Zn4) 3.70 0.09 -0.24", "O 142 (GaZn3) 3.75 0.36 -0.10", "Zn 67 (4 O) 3.75 -0.18 -0.20", "O 104 (Zn4) 3.75 -0.15 -0.07", "Ga 8 (5 O) 3.76 -0.02 -0.17", "O 121 (Zn4) 3.79 -0.42 -0.23", "O 128 (GaZn3) 3.86 -0.26 -0.23", "Zn 45 (4 O) 3.87 0.13 0.13", "O 108 (GaZn3) 3.88 -0.11 -0.29", "O 138 (GaZn3) 3.93 -0.05 -0.10"]}, "initial-state_shifts_in_r²SCAN_of_the_cell's_77_O_other_than_a_hydroxyl's": {"mean_change_from_the_perfect_film_of_the_12_within_4_Å_eV": -0.22, "greatest_eV": {"here": 0.72, "at_the_same_sites_in_the_perfect_film": 0.77}, "number_over_+0.8_eV": {"here": 0, "at_the_same_sites_in_the_perfect_film": 0}}, "rough_addition_to_the_shifts_beside_the_defect_if_it_were_alone,_with_no_background_or_free_carriers,_as_a_point_charge_in_the_film's_calculated_static_permittivity_eV": -0.25, "mean_seconds_for_one_hole_on_16_vCPUs,_with_the_last_two_starting_from_r²SCAN's_orbitals": {"the start in PBEsol": 218, "r²SCAN": 290, "LAK": 356, "HSE06": 2386}, "run_times": ["r²SCAN ground state, with core levels and field gradients, in VASP, 2 runs (150 to 151 atoms): 306 to 329 s each on 16 vCPUs (AMD EPYC, Intel Xeon).", "single points with a core hole in r²SCAN, then LAK, then HSE06, in VASP, 2 runs (151 atoms): 3,028 to 3,478 s each on 16 vCPUs (Intel Xeon).", "LAK ground state, with core levels and field gradients, in VASP (151 atoms): 537 s on 16 vCPUs (AMD EPYC).", "HSE06 ground state, with core levels and field gradients, in VASP (151 atoms): 2,713 s on 16 vCPUs (AMD EPYC)."]}